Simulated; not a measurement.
{"formula": "LaZnAsO", "space_group": "R-3m", "property": "band gap", "method": {"name": "HSE06, without phonons or spin–orbit coupling, but for the values that name the coupling", "program": "dft", "known_error": "In our tests on 150 semiconductors to which it gave 1 to 4 eV, HSE06 missed the measured gap by 0.3 eV on average, and was up to about 1 eV too narrow in ionic ones."}, "notes": ["In our tests on 16 gaps under 4 eV, HSE06 with the coupling was 0.2 eV narrower than measured on average, and it can be 1 eV narrower in an ionic crystal.", "Coordinates of k are in the reciprocal axes of the conventional cell."], "caution": "The crystal's structure or ground state is in some doubt; see the notes after the results.", "values": {"band_gap_eV": 1.66, "gap_type": "direct", "valence_top_at": "zone-boundary point k = (0, 0, 1.5)", "conduction_bottom_at": "zone-boundary point k = (0, 0, 1.5)", "least_direct_gap_eV": 1.66, "band_gap_with_spin_orbit_eV": 1.58}, "measured": ["Measured on LaZnAsO (tetragonal ZrCuSiAs-type, P4/nmm): band gap 1.5 eV (quoted from earlier work).", "Measured on LaZnAsO (P4/nmm): optical gap 1.5 eV (direct allowed; weak absorption tail below 3 eV, assigned with bulk data and calculations, optical absorption)."], "structure": {"cell": {"a": 4.102, "c": 32.097}, "sites": [["La", "6c", 0, 0, 0.1196], ["Zn", "6c", 0, 0, 0.3044], ["As", "6c", 0, 0, 0.3857], ["O", "6c", 0, 0, 0.1941]], "relaxed_in": "r²SCAN", "starting_structure": "a calculated one from the Alexandria database"}, "ground_state": {"method": "r²SCAN", "program": "dft", "energy_above_hull_meV_per_atom": 27, "band_gap_eV": 1.25, "magnetic_order": "none"}, "notes_on_the_results": {"notes": ["The gap with spin–orbit coupling is HSE06's, less the 0.08 eV that the coupling takes from the gap in r²SCAN on this structure.", "The remaining notes are on the crystal's structure and ground state.", "The crystal lies 27 meV per atom above another structure of this formula, one from the Materials Project in space group P4/nmm."]}, "run_times": {"this_property": ["HSE06 single point with band energies (8 atoms, 98 k-points, bands at 3 k-points): 18 s on 16 vCPUs (AMD EPYC).", "r²SCAN+SOC single point with band energies (8 atoms, 100 k-points, with a search for the band edges over many further k-points): 17 s on 16 vCPUs (AMD EPYC).", "Together these used 9.3 vCPU-minutes.", "Of these, the runs added for a study of the band edges with spin–orbit coupling (methods run: r²SCAN+SOC) used 4.5 vCPU-minutes.", "A calculation may also rest on runs that weren't added for it."]}}